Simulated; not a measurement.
{"formula": "Sr3Co2TaO9", "space_group": "C2", "property": "magnetic ground state among collinear orders", "method": {"name": "r²SCAN+U (U = 2.3 eV on Co)", "program": "dft", "known_error": "On oxides and halides with a U in our tests, it told rightly whether a magnet has a net moment or is an antiferromagnet in 158 of 184, missed measured ordered moments by 0.3 μB on average, and gave an order to 10 of 11 that really have none. Its competing phases and elements may have used any of our builds. Put on one zero, their energies agreed within 0.13 meV per atom in nine of ten, but about one magnetic run in fifty ended in another state."}, "notes": ["The moments are spins alone, and a site's is that within a sphere whose radius is about 0.4 of its atom's shortest bond.", "A label such as O5 counts that element's sites, in the structure's order.", "The values with spin–orbit coupling rest on a further run, with no atom moved and the spins started along c. All the others leave it out.", "In our tests on oxides, the gap in r²SCAN with a U missed measured ones by 0.5 eV on average, and was about as often too wide as too narrow.", "With a U, an order of the d orbitals can distort a crystal far more than it really does."], "caution": "Some of these results are doubtful; see the notes after them.", "structure": {"cell": {"a": 9.61, "b": 5.558, "c": 6.805, "beta": 90.55}, "sites": [["Sr", "2a", 0, 0, 0], ["Sr", "4c", 0.1655, 0.5024, 0.3239], ["Co", "4c", 0.1665, 0.5038, 0.8384], ["Ta", "2b", 0, 0.0072, 0.5], ["O", "2a", 0, 0.4853, 0], ["O", "4c", 0.082, 0.7702, 0.6728], ["O", "4c", 0.0845, 0.2717, 0.6658], ["O", "4c", 0.1673, 0.0115, 0.3359], ["O", "4c", 0.2496, 0.2043, 0.9936]], "relaxed_in": "r²SCAN+U (U = 2.3 eV on Co)", "starting_structure": "a calculated one from the Alexandria database"}, "values": {"magnetic_order": "antiferromagnetic", "kind_of_order_is_decided_in_this_method": true, "net_moment_μB_per_formula_unit": 0.0, "site_moments_μB": {"Co": [2.64, -2.64], "O5": [0.19, -0.19], "O1": [0.11, -0.11], "O4": [0.04, -0.04], "O2": [0.08, -0.08], "O3": [0.08, -0.08]}, "with_spin_orbit": {"sizes_of_spin_moments_μB": {"Co": 2.63, "O": {"from": 0.04, "to": 0.19}}}, "without_it_on_the_same_k_points": {"sizes_of_spin_moments_μB": {"Co": 2.64, "O": {"from": 0.04, "to": 0.19}}}, "list_of_orders": [{"order": "the ground state's order (spins opposed in all of the Co–Co pairs at 3.88 Å, none at 3.93 Å, none at 5.54 Å, 4/5 at 5.56 Å and none at 6.76 Å)", "energy_meV_per_magnetic_atom": -19.5}, {"order": "spins opposed in all of the Co–Co pairs at 3.88 Å, none at 3.93 Å, none at 5.54 Å, all at 5.56 Å and none at 6.76 Å", "energy_meV_per_magnetic_atom": -16.9}, {"order": "spins opposed in half of the Co–Co pairs at 3.88 Å, none at 3.93 Å, all at 5.54 Å, 2/5 at 5.56 Å and all at 6.76 Å", "energy_meV_per_magnetic_atom": -13.8}, {"order": "spins opposed in half of the Co–Co pairs at 3.88 Å, none at 3.93 Å, all at 5.54 Å, 3/5 at 5.56 Å and none at 6.76 Å", "energy_meV_per_magnetic_atom": -6.8}, {"order": "parallel spins", "energy_meV_per_magnetic_atom": 0}, {"order": "spins opposed in all of the Co–Co pairs at 3.88 Å, all at 3.93 Å, none at 5.54 Å, none at 5.56 Å and all at 6.76 Å", "energy_meV_per_magnetic_atom": 115}]}, "ground_state": {"method": "r²SCAN+U", "program": "dft", "energy_above_hull_meV_per_atom": 34}, "notes_on_the_results": {"notes": ["By their coarse meshes of k-points, the list's energies can be several meV off.", "The crystal's relaxation began in space group P-3m1 with 15 atoms in the primitive cell, and didn't keep that symmetry.", "Spins are opposed in all of the Co–Co pairs at 3.88 Å and in none at 3.90 Å. The spins form alternating (010) layers, 2.8 Å apart. The pairs that O bridges at over 140° are Co–O–Co at 3.88 Å (167°), all opposed; and Co–O–Co at 3.90 Å (174°), all parallel.", "This is the lowest state found from 12 collinear starts. The list's distances and energies, per Co, are from rougher runs with fewer k-points, on the structure relaxed from parallel spins. With the two compared states relaxed and with the full k-points, this state lies 29 meV per Co below parallel spins. The list leaves out further states, from −6.4 up. In the list, the states at 0 and +115 are metals.", "The electrons with a U may settle in several states, and this is the lowest that a search found in this cell. The orbitals with a U have less symmetry than the starting structure, and the atoms were free to follow. A run that starts from free atoms' orbitals, with high parallel spins, ends instead in a metal. That lies 51 meV per atom above the lowest state that a search of the orbitals finds, with both on a starting guess that a learned potential had relaxed and DFT hadn't."]}}